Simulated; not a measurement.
{"formula": "CuMgScSe3", "space_group": "P2_1/m", "property": "effective masses", "method": {"name": "r²SCAN without spin–orbit coupling or phonons, as the bare bands' conductivity masses, averaged over each edge's carriers at 300 K", "program": "The DFT code and BoltzTraP2 26.3.1"}, "notes": ["A carrier's mass is the harmonic mean over directions.", "The distance to the next band is the least at one k-point, among the states within 0.1 eV of the edge.", "Coordinates of k are in the reciprocal axes of the conventional cell.", "The remaining notes are on the crystal's structure and ground state.", "r²SCAN puts Cu's and Ag's filled d levels too high, so such a compound's gap is typically 0.6 to 1.1 eV too narrow, and can close."], "caution": "Some of these results are doubtful; see the notes after them.", "values": {"electron_mass_mₑ": 0.59, "electron_masses_by_direction_mₑ": {"along a": 0.4, "along b": 0.4, "normal to the ab plane": 7.3}, "electron_density_of_states_mass_mₑ": 0.88, "effective_density_of_conduction_states_at_300_K_per_cm3": 2.1e+19, "conduction_bottom_at": "zone-boundary point k = (0, 0, 0.5)", "distance_to_the_next_conduction_band_eV": 0.27, "hole_mass_mₑ": 0.7, "hole_masses_by_direction_mₑ": {"along b": 0.26, "at 2° from a": 2.5, "at 2° from the normal to the ab plane": 45}, "hole_density_of_states_mass_mₑ": 2.1, "effective_density_of_valence_states_at_300_K_per_cm3": 7.6e+19, "valence_top_at": "Γ", "distance_to_the_next_valence_band_eV": 0.3}, "structure": {"cell": {"a": 7.429, "b": 3.751, "c": 8.994, "beta": 102.03}, "sites": [["Cu", "2e", 0.0839, 0.25, 0.0802], ["Mg", "2e", 0.2103, 0.25, 0.7779], ["Sc", "2e", 0.6796, 0.25, 0.6749], ["Se", "2e", 0.0693, 0.25, 0.3443], ["Se", "2e", 0.5909, 0.25, 0.3542], ["Se", "2e", 0.7295, 0.25, 0.9814]], "relaxed_in": "r²SCAN", "starting_structure": "a calculated one from the Open Quantum Materials Database"}, "ground_state": {"method": "r²SCAN", "program": "dft", "energy_above_hull_meV_per_atom": 79, "magnetic_order": "none"}, "notes_on_the_results": {"notes": ["The gap of these bands, 0.71 eV, is well under HSE06's with spin–orbit coupling, 1.36, so a light band's mass is probably too light."], "on_the_method": {"known_error": "These bands' gap is far from HSE06's, which our tests don't cover, and a light band's mass can then be off by a factor of two or more."}}, "run_times": {"this_property": ["r²SCAN single point with band energies, 6 runs (12 atoms, 96 k-points): from 9 s (bands at 64 k-points) to 19 s (bands at 320 k-points) on 16 vCPUs (AMD EPYC), summing to 87 s.", "BoltzTraP2, band interpolation and Boltzmann transport (12 atoms, 4 bands, 696 irreducible k-points): 25 s on 4 vCPUs (AMD EPYC).", "Together these used 25 vCPU-minutes."]}}